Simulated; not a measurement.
{"formula": "WS2", "space_group": "P6_3/mmc", "property": "lattice thermal conductivity", "of": {"temperature_K": 300}, "method": {"name": "the phonons' Boltzmann equation with three-phonon, four-phonon and isotope scattering, and wave-like tunnelling between branches, on forces from r²SCAN+rVV10", "program": "The DFT code, phono3py 4.13 and FourPhonon 1.3, with our own scripts for the force constants", "known_error": "In our test of r²SCAN+rVV10 near 300 K on 14 crystals of layers or chains, and none of molecules, it was typically a factor of 1.4 from the measured value, and mostly too high."}, "notes": ["The conductivity is a mean over directions, for the perfect lattice as it is at 0 K, whether or not that survives to this temperature.", "The force constants were fitted to the forces in 92 randomly displaced supercells, with Born charges found by perturbation theory with r²SCAN.", "Across weak bonds the value is the least sure: in three layered crystals, other random supercells moved it by 11 to 24%, and the ratio of the best direction to the worst by up to 37%.", "The strongest bonds set the cubic forces' share, which says little of a loosely held atom.", "The carriers' medians are weighted by the heat that each mode carries, and that of the free path needn't be the product of the other two. These medians follow whichever modes still carry the heat, so more scattering can raise them.", "The carriers' speed along a direction is only its part that way, and the figures that name no direction are of the mean.", "Branches are counted from the lowest at each wavevector.", "The phonons' mesh has 2,205 wavevectors, and a listed mode's share of the heat is that of all its equivalent wavevectors together. The modes nearest Γ also stand for the longer waves that the mesh misses, so their shares, and those of the lowest frequencies, depend on the mesh.", "The grains' walls are taken to scatter every phonon.", "Wavevectors q are in the reciprocal axes of the conventional cell.", "The values leave out spin–orbit coupling.", "The remaining notes are on the crystal's structure and ground state.", "The gap in r²SCAN+rVV10 is typically 20 to 30% too narrow, by our tests."], "structure": {"cell": {"a": 3.17, "c": 12.492}, "sites": [["W", "2c", "1/3", "2/3", 0.25], ["S", "4f", "1/3", "2/3", 0.6249]], "relaxed_in": "r²SCAN+rVV10", "starting_structure": "a measured one from the Crystallography Open Database"}, "values": {"conductivity_W_per_m_K": 140, "conductivity_by_axis_W_per_m_K": {"a": 200, "b": 200, "c": 3.9}, "isotopically_pure_conductivity_W_per_m_K": 190, "conductivity_in_100_nm_grains_W_per_m_K": 32, "lattice_thermal_diffusivity_mm2_per_s": 70, "isochoric_heat_capacity_MJ_per_m3_K": 1.93, "heat_carriers": {"median_free_path_nm": 370, "median_speed_km_per_s": 2.9, "median_lifetime_ps": 73, "percent_of_heat_capacity_that_carries_half_the_heat": 6.6}, "heat_carriers_along_the_best_direction": {"median_speed_km_per_s": 2.5, "median_lifetime_ps": 73, "percent_of_heat_capacity_that_carries_half_the_heat": 4.1}, "heat_carriers_along_the_worst_direction": {"median_speed_km_per_s": 1.4, "median_lifetime_ps": 140, "percent_of_heat_capacity_that_carries_half_the_heat": 0.11}, "frequency_below_which_heat_is_carried_cm-1": {"50%": 106, "90%": 143}, "percent_of_heat_by_frequency_cm-1": {"0 to 40": 8, "40 to 60": 8, "60 to 80": 11, "80 to 100": 18, "100 to 120": 20, "120 to 140": 21, "140 to 160": 9, "over 160": 4}, "percent_of_heat_by_branch": {"1": 15, "2": 14, "3": 16, "4": 18, "5": 19, "6": 17, "7 to 18": 2}, "modes_that_carry_the_most_heat": [{"branch": 5, "at": "q = (2/21, 1/21, 1/5)", "equivalent_wavevectors": 24, "frequency_cm-1": 85, "speed_km_per_s": 4.8, "lifetime_ps": 77, "percent_of_heat": 1.1}, {"branch": 4, "at": "q = (1/21, 0, 1/5)", "equivalent_wavevectors": 12, "frequency_cm-1": 35, "speed_km_per_s": 5.6, "lifetime_ps": 140, "percent_of_heat": 1.1}, {"branch": 5, "at": "q = (2/21, 1/21, 2/5)", "equivalent_wavevectors": 24, "frequency_cm-1": 86, "speed_km_per_s": 4.7, "lifetime_ps": 81, "percent_of_heat": 1.1}, {"branch": 6, "at": "q = (2/21, 1/21, 2/5)", "equivalent_wavevectors": 24, "frequency_cm-1": 86, "speed_km_per_s": 4.6, "lifetime_ps": 86, "percent_of_heat": 1.1}, {"branch": 6, "at": "q = (2/21, 1/21, 1/5)", "equivalent_wavevectors": 24, "frequency_cm-1": 87, "speed_km_per_s": 4.6, "lifetime_ps": 81, "percent_of_heat": 1.0}, {"branch": 5, "at": "q = (1/7, 1/21, 2/5)", "equivalent_wavevectors": 24, "frequency_cm-1": 110, "speed_km_per_s": 4.0, "lifetime_ps": 83, "percent_of_heat": 0.7}, {"branch": 5, "at": "q = (1/7, 1/21, 1/5)", "equivalent_wavevectors": 24, "frequency_cm-1": 110, "speed_km_per_s": 4.1, "lifetime_ps": 80, "percent_of_heat": 0.7}, {"branch": 6, "at": "q = (1/7, 1/21, 2/5)", "equivalent_wavevectors": 24, "frequency_cm-1": 111, "speed_km_per_s": 4.0, "lifetime_ps": 84, "percent_of_heat": 0.7}], "heat_capacity_weighted_anharmonic_linewidth_percent_of_frequency": 0.13, "cubic_forces_at_classical_thermal_displacements_percent_of_harmonic": 11, "four_phonon_percent_of_heat_carrying_phonons_scattering": 5, "tunnelling_percent_of_conductivity": 0}, "measured": ["The measured thermal conductivity of the lattice is 2.9 W/(m K), along c, at room temperature, by frequency-domain thermoreflectance, on a single-crystal flake 2.8 μm thick (Xu et al., Nano Letters, 2025).", "The measured thermal conductivity of the lattice is 124 W/(m K), in the basal plane, at room temperature, on a single crystal (quoted by Lindroth and Erhart, arXiv:1605.07067, 2016).", "Defects scatter too, so a real sample's value tends to lie below a perfect crystal's.", "Measured: thermal conductivity 53 W/(m K) (bilayer).", "Measured: thermal conductivity 124 W/(m K) (in the basal plane, 295 K).", "Measured: thermal conductivity 1.7 W/(m K) (along c, 295 K)."], "ground_state": {"method": "r²SCAN+rVV10", "program": "dft", "energy_above_hull_meV_per_atom": 0, "magnetic_order": "none"}, "notes_on_the_results": {"notes": ["The conductivity would be 10% higher without four-phonon scattering, and 42% lower in the relaxation-time approximation.", "A separate calculation of its harmonic spectrum, by frozen waves, found no imaginary mode at its own wavevectors."]}, "run_times": {"this_property": ["Drawing of randomly displaced supercells: 1 s on 4 vCPUs (AMD EPYC).", "r²SCAN+rVV10 single point, 64 runs: from 10 s (24 atoms, 24 k-points) to 34 s (30 atoms, 24 k-points) on 16 vCPUs, summing to 22 min.", "r²SCAN+rVV10 single point, 32 runs: from 24 s (18 atoms, 18 k-points) to 48 s (24 atoms, 18 k-points) on 4 vCPUs, summing to 18 min.", "r²SCAN DFPT permittivity and Born charges with their ground state (6 atoms, 243 k-points, 400-point k-mesh for the field's response in a reduced basis): 63 s on 4 vCPUs (AMD EPYC).", "phono3py and FourPhonon, phonon Boltzmann transport with three-phonon scattering and randomly sampled four-phonon processes, after a fit of force constants to given forces (6 atoms, 2,205 three-phonon q-points): 4.1 min on 16 vCPUs (Intel Xeon).", "Together these used 8.3 vCPU-hours."]}}